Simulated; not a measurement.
{"material": "amorphous Zr₃₅Ta₂₈Nb₂₇Ge₁₀ oxide", "family": "optical oxide films and glasses", "design": {"base": "Zr", "second": "Ge", "second_percent": 10, "third": "Ta", "third_percent": 28, "fourth": "Nb", "fourth_percent": 27}, "nominal_atomic_percent": {"Ge": 3.05, "Nb": 8.24, "O": 69.47, "Ta": 8.55, "Zr": 10.69}, "method": "One cell of this glass, which learned potentials quenched from the melt and DFT then relaxed. One cell's values scatter about the glass's. Springs kept the hot anions from pairing. So fast a quench leaves more disorder than a real glass has, and the composition may really crystallise or unmix. VASP then calculated the cells in r²SCAN+rVV10 at one k-point, without spin. A cell counts as relaxed if no force is over 0.15 eV/Å. A learned potential proposes how the ions follow a strain or a field, and directions in which it slides are pinned. That can leave one cell's modulus a fifth too high. The moduli are Voigt's averages, an upper bound. Neighbours are counted within 1.32 times the cation's usual distance to its three nearest anions, and their means are over the cations. The mean bond length averages each kind of bond's median. The formation energy is from the elements' crystals and molecules, whose runs had their own cutoff and k-meshes, with no correction. The electrons' responses are plain r²SCAN's. The spectrum is of independent electrons on a finer mesh, with the empty bands raised by HSE06's shift. Tauc's line is fitted where α is 30,000 to 200,000 per cm, and no gap is given where it ends well below the cells' lowest transitions. The index is at 633 nm, from ε∞ in a finite field, with that spectrum's dispersion.", "check_against_measurements": {"summary": "Against measurements on dense films and bulk glasses of oxides and oxynitrides, this method's mean error, and its root-mean-square error in a change, were: density 1% low and 5% (45 cases); Young's modulus 18% low and 21% (29 cases); index 1% high and 3% (34 cases); dielectric constant κ 3% low and 37% (76 cases); Tauc gap 13% low and 23% (31 cases, and 1 with no value). Over amorphous materials of all sorts, they were 1% high and 2% for 50 bond lengths, and 1% high and 13% for 53 coordination numbers. No formation energy or thermal conductivity was compared.", "properties": {"density": {"bar": "met", "least_change_taken_as_resolved": "12%"}, "Young's modulus": {"bar": "missed, with an error in a change of 21% (23% among films), against a bar of 11% and 64% for predicting no change", "least_change_taken_as_resolved": "26%"}, "refractive index": {"bar": "missed, with an error in a change of 4.1% among films, against a bar of 3.5% and 19% for predicting no change", "least_change_taken_as_resolved": "7%"}, "dielectric constant κ": {"bar": "missed, with an error in a change of 37% (45% among films), against a bar of 15% and 90% for predicting no change", "least_change_taken_as_resolved": "57%"}, "Tauc gap": {"bar": "missed, with an error in a change of 23%, against a bar of 9% and 39% for predicting no change", "least_change_taken_as_resolved": "26%"}, "mean bond length": {"bar": "missed, with an error in a change of 2.7% among films, against a bar of 2% and 22% for predicting no change", "least_change_taken_as_resolved": "4%"}, "mean coordination number": {"bar": "missed, with an error in a change of 13% (15% among films), against a bar of 10% and 69% for predicting no change", "least_change_taken_as_resolved": "17%"}}}, "known_limit": "In the comparison with measurements, five of nine films with much La or Zr had a calculated κ of 1.6 to 1.8 times the measured one, though two of LaLuO₃ had a third too little. So a rise in κ that comes from adding either may not be real.", "atoms_in_the_cell": {"Ge": 3, "Nb": 9, "O": 71, "Ta": 9, "Zr": 10}, "density_g_per_cm3": 5.221, "youngs_modulus_gpa": 83.745, "mean_coordination": 5.613, "mean_bond_length_angstrom": 2.001, "formation_energy_ev_per_atom": -3.03, "static_dielectric_constant": 15.786, "refractive_index": 2.029, "tauc_gap_ev": 4.616, "bulk_modulus_gpa": 64.896, "shear_modulus_gpa": 32.588, "electronic_dielectric_constant": 3.954, "hse06_gap_between_levels_at_gamma_ev": 4.748, "failures": [], "structure_from_the_learned_potential": {"cubic_cell_side_angstrom": 11.484, "positions_angstrom": {"Ge": [[2.568, 10.884, 3.817], [1.445, 1.708, 2.262], [10.324, 10.569, 9.846]], "Nb": [[0.457, 8.535, 3.278], [5.554, 5.84, 4.587], [4.285, 9.381, 0.036], [10.063, 9.137, 6.763], [6.743, 1.761, 7.18], [6.092, 2.326, 1.669], [5.705, 9.518, 3.504], [1.489, 4.836, 2.994], [11.144, 2.626, 10.575]], "O": [[2.443, 2.809, 6.12], [0.007, 4.157, 2.061], [0.623, 6.241, 6.037], [5.254, 1.783, 6.173], [7.727, 3.308, 7.113], [2.509, 5.704, 1.735], [6.668, 0.869, 0.725], [2.781, 8.518, 10.332], [6.308, 10.434, 5.059], [6.83, 4.028, 10.066], [5.388, 9.893, 1.582], [7.52, 10.512, 2.877], [10.355, 8.683, 2.143], [0.915, 10.283, 3.857], [1.127, 6.82, 9.423], [8.681, 5.418, 0.339], [4.022, 3.852, 9.07], [10.301, 2.268, 6.217], [10.517, 7.972, 4.884], [6.096, 7.81, 3.741], [2.105, 10.745, 8.939], [5.199, 1.815, 3.174], [9.1, 5.262, 8.905], [5.014, 4.142, 4.948], [9.592, 10.333, 5.245], [8.926, 7.396, 10.539], [7.84, 8.453, 1.167], [8.727, 1.321, 4.006], [3.839, 9.683, 3.725], [3.921, 7.654, 0.862], [1.486, 8.394, 1.756], [4.3, 6.836, 5.519], [0.385, 9.153, 7.194], [2.749, 8.172, 7.477], [1.565, 2.597, 9.668], [7.096, 6.0, 5.673], [0.003, 4.529, 10.321], [9.701, 10.371, 8.179], [9.957, 7.468, 7.9], [5.868, 9.755, 10.616], [5.358, 5.504, 2.676], [1.915, 8.11, 4.644], [11.392, 0.461, 10.22], [3.985, 1.502, 10.5], [9.965, 2.699, 0.505], [9.34, 3.98, 3.854], [5.042, 3.508, 0.491], [3.102, 10.757, 0.06], [11.407, 9.136, 9.9], [2.448, 5.203, 4.678], [0.461, 6.456, 3.295], [3.064, 0.531, 4.991], [6.186, 1.605, 8.96], [9.373, 6.211, 2.628], [2.938, 5.516, 10.851], [11.19, 6.92, 0.231], [7.823, 0.469, 6.458], [8.975, 10.569, 10.961], [2.497, 0.331, 2.328], [0.038, 1.552, 3.318], [9.496, 5.345, 6.334], [2.414, 2.99, 3.061], [0.149, 4.049, 4.698], [1.157, 1.824, 0.554], [2.566, 5.338, 7.396], [6.957, 6.622, 8.573], [9.877, 2.444, 9.235], [7.564, 3.301, 2.043], [0.258, 4.097, 7.758], [6.025, 6.356, 11.235], [8.194, 8.345, 6.483]], "Ta": [[2.436, 7.024, 5.994], [1.604, 8.972, 8.776], [8.194, 6.623, 7.154], [7.483, 5.773, 10.255], [8.065, 11.15, 4.65], [9.388, 7.416, 1.108], [10.247, 2.44, 4.402], [5.17, 2.861, 10.021], [1.374, 4.294, 6.238]], "Zr": [[7.3, 10.303, 0.556], [9.392, 4.205, 1.763], [3.894, 2.337, 4.78], [9.684, 3.643, 7.658], [2.009, 4.646, 9.295], [10.406, 6.006, 4.607], [4.535, 5.694, 0.914], [1.815, 7.149, 0.109], [2.152, 0.707, 10.412], [10.592, 6.547, 9.709]]}}, "structure_relaxed_by_dft": {"cubic_cell_side_angstrom": 11.459, "positions_angstrom": {"Ge": [[2.574, 10.848, 3.818], [1.447, 1.684, 2.255], [10.316, 10.543, 9.813]], "Nb": [[0.429, 8.527, 3.292], [5.563, 5.822, 4.569], [4.285, 9.36, 0.019], [10.05, 9.128, 6.724], [6.742, 1.726, 7.172], [6.048, 2.333, 1.67], [5.706, 9.47, 3.472], [1.483, 4.825, 2.99], [11.121, 2.631, 10.573]], "O": [[2.431, 2.797, 6.142], [0.0, 4.149, 2.061], [0.619, 6.214, 6.009], [5.254, 1.757, 6.162], [7.701, 3.294, 7.105], [2.493, 5.723, 1.739], [6.634, 0.894, 0.709], [2.765, 8.501, 10.33], [6.316, 10.382, 5.024], [6.817, 4.027, 10.055], [5.37, 9.888, 1.566], [7.507, 10.497, 2.841], [10.315, 8.678, 2.144], [0.907, 10.268, 3.868], [1.13, 6.817, 9.39], [8.659, 5.426, 0.342], [4.024, 3.842, 9.028], [10.288, 2.268, 6.211], [10.482, 7.947, 4.867], [6.108, 7.751, 3.681], [2.109, 10.701, 8.909], [5.16, 1.811, 3.177], [9.07, 5.265, 8.887], [5.025, 4.135, 4.986], [9.61, 10.317, 5.197], [8.886, 7.392, 10.502], [7.797, 8.436, 1.16], [8.7, 1.337, 3.976], [3.848, 9.65, 3.73], [3.918, 7.648, 0.873], [1.474, 8.39, 1.772], [4.308, 6.831, 5.484], [0.398, 9.105, 7.169], [2.782, 8.132, 7.465], [1.554, 2.603, 9.652], [7.118, 6.009, 5.637], [11.456, 4.533, 10.333], [9.693, 10.366, 8.139], [9.942, 7.453, 7.87], [5.872, 9.737, 10.579], [5.32, 5.431, 2.675], [1.907, 8.103, 4.645], [11.376, 0.464, 10.193], [3.964, 1.52, 10.498], [9.935, 2.673, 0.53], [9.309, 3.974, 3.856], [5.016, 3.517, 0.483], [3.097, 10.737, 0.057], [11.379, 9.094, 9.87], [2.458, 5.177, 4.678], [0.452, 6.447, 3.292], [3.043, 0.541, 4.987], [6.183, 1.579, 8.95], [9.34, 6.2, 2.63], [2.925, 5.508, 10.839], [11.149, 6.929, 0.235], [7.83, 0.446, 6.433], [8.971, 10.539, 10.926], [2.502, 0.306, 2.314], [0.042, 1.526, 3.312], [9.485, 5.328, 6.334], [2.408, 2.982, 3.044], [0.159, 4.034, 4.668], [1.151, 1.822, 0.548], [2.557, 5.324, 7.378], [6.917, 6.614, 8.542], [9.844, 2.439, 9.235], [7.523, 3.307, 2.047], [0.249, 4.111, 7.769], [6.01, 6.372, 11.228], [8.181, 8.358, 6.475]], "Ta": [[2.446, 6.992, 5.971], [1.612, 8.92, 8.739], [8.184, 6.622, 7.145], [7.454, 5.788, 10.227], [8.062, 11.125, 4.617], [9.353, 7.408, 1.108], [10.231, 2.428, 4.392], [5.169, 2.854, 9.997], [1.35, 4.278, 6.233]], "Zr": [[7.287, 10.3, 0.542], [9.348, 4.188, 1.76], [3.886, 2.349, 4.795], [9.65, 3.634, 7.656], [2.017, 4.633, 9.276], [10.362, 5.974, 4.59], [4.517, 5.679, 0.909], [1.809, 7.154, 0.139], [2.149, 0.691, 10.369], [10.571, 6.552, 9.688]]}}, "run_times": ["melt and quench on the learned potential PET-MAD-S 1.6 (with VASP's single points, to correct its pressure), 6 runs (98 to 102 atoms): 5,431 to 7,520 s each on 4 vCPUs (AMD EPYC, Intel Xeon).", "r²SCAN+rVV10 relaxation in VASP, 6 runs (98 to 102 atoms): 598 to 2,929 s each on 16 vCPUs (AMD EPYC, Intel Xeon).", "r²SCAN response to a field in VASP, 4 runs (98 to 102 atoms): 1,475 to 2,967 s each on 16 vCPUs (AMD EPYC, Intel Xeon).", "r²SCAN+rVV10 force constants in VASP, 4 runs (98 to 102 atoms): 800 to 1,332 s each on 16 vCPUs (AMD EPYC, Intel Xeon).", "r²SCAN+rVV10 elastic constants in VASP, 6 runs (98 to 102 atoms): 1,543 to 3,133 s each on 16 vCPUs (AMD EPYC, Intel Xeon).", "HSE06 levels in VASP, 4 runs (98 to 102 atoms): 299 to 340 s each on 16 vCPUs (AMD EPYC, Intel Xeon).", "r²SCAN optical spectrum in VASP, 4 runs (98 to 102 atoms): 615 to 1,963 s each on 16 vCPUs (AMD EPYC, Intel Xeon).", "r²SCAN response to a field in VASP (again, by damped steps, as the Born charges had missed their sum rule) (102 atoms): 6,467 s on 16 vCPUs (AMD EPYC)."]}